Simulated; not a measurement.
{"formula": "CrRh2Pt8", "space_group": "C2/m", "property": "magnetocrystalline anisotropy and orbital moments", "method": {"name": "r²SCAN with spin–orbit coupling, in the projected form, by second variation, summed by tetrahedra", "program": "dft", "known_error": "On 20 ferromagnetic metals in our tests, given their measured structures and orders, it had the measured easy direction for 16 and the anisotropy constant within a factor of two for 10, but another order can reverse its sign. r²SCAN has no unique form for spins that can tilt. On 60 random magnets with small cells, in the DFT code but with smearing, older PAW data and coarser k-meshes, the spin–orbit part in its multicollinear form, which we trust less, differed from the projected form's by a median of 21%, and had the other sign for 6. In the projected form, second variation came within 10% of self-consistent runs for 56 of the 58 of those that had both."}, "notes": ["With so heavy an element, second variation can be a third off a self-consistent result.", "The anisotropy is for 0 K, and includes the dipolar energy. We haven't tested the orbital moments against measurements.", "An element's sites are numbered as they come in the structure.", "The remaining notes are on the crystal's structure and ground state.", "r²SCAN puts the magnetic metals Cr, Fe and Co too low in energy beside many of their compounds, so one that has been made can seem unstable, most of all where that element is among its competing phases.", "The magnetic orders were compared without spin–orbit coupling, which is strong on Rh, and can change which is lowest.", "r²SCAN can give a metal moments that are too large, or that the real one lacks, and can choose the wrong order."], "values": {"anisotropy_constant_MJ_per_m3": 0.46, "anisotropy_energy_meV_per_magnetic_atom": 0.47, "easy_axis": "[−0.01 0 1]", "hard_axis": "[1 0 0.64]", "direction_is_clear_of_the_k_point_error": true, "orbital_moments_μB": {"spins along [−0.01 0 1]": {"Cr": 0.118, "Rh": 0.009, "Pt1": 0.068, "Pt2": 0.065, "Pt3": 0.093, "Pt4": 0.067}, "spins along b": {"Cr": 0.139, "Rh": 0.014, "Pt1": 0.089, "Pt2": 0.071, "Pt3": 0.08, "Pt4": 0.06}}}, "structure": {"cell": {"a": 14.081, "b": 3.897, "c": 6.188, "beta": 105.36}, "sites": [["Cr", "2a", 0, 0, 0], ["Rh", "4i", 0.2741, 0, 0.3686], ["Pt", "4i", 0.0916, 0, 0.4476], ["Pt", "4i", 0.1815, 0, 0.9128], ["Pt", "4i", 0.3644, 0, 0.8167], ["Pt", "4i", 0.4535, 0, 0.2686]], "relaxed_in": "r²SCAN", "starting_structure": "a calculated one from the Alexandria database"}, "ground_state": {"method": "r²SCAN", "program": "dft", "energy_above_hull_meV_per_atom": 8, "magnetic_order": "ferrimagnetic"}, "notes_on_the_results": {"notes": ["Spin–orbit coupling is added to the collinear state by second variation. In r²SCAN the spin moments within atomic spheres are Cr −3.01, Rh 0.89, Pt1 0.32, Pt2 0.23, Pt3 0.28, Pt4 0.22 μB. The magnetic atoms are taken to be those of Cr.", "The easiest direction is [−0.01 0 1]. Spins along b cost 0.47 meV per magnetic atom more, and along [1 0 0.64], the hardest, 1.57. The barrier between the first two is K = 0.46 MJ/m³, to within about 0.17 from the k-points and how they are summed.", "In meV per magnetic atom, the energy along b less that along [−0.01 0 1] is made of +0.46 from spin–orbit coupling in second variation with smearing, +0.03 from removing the smearing and −0.03 from the dipolar fields between the atoms (without a sample's shape). Half the change in each element's spin–orbit energy is Cr +0.24, Rh −0.74, Pt +0.62. That splits what two elements cause together equally between them, and would add up to the first part if second order were exact. Here the shares add up to +0.11, which is far from it, so they are at best a rough guide to which element causes the anisotropy.", "Orbital moments are means over a site's atoms, projected on orthogonalised (Löwdin) atomic orbitals, in second variation, and positive where parallel to the atom's spin.", "The dipolar part is summed over the spin density of the run without spin–orbit coupling. It leaves out each atom's field on itself, taking an atom to be all the points that lie nearest to it.", "In its projected form, r²SCAN sees the spin density only along the direction that is being tested, so a tilt of the spins away from that direction has no exchange field.", "By the DFT code's own check, second variation's spin–orbit part may be off even in sign, through terms of higher order in the coupling or too coarse a k-mesh.", "The finest k-mesh has 7,290 points. The directions' energies are summed on it by tetrahedra, which have no smearing but converge more slowly with the k-mesh. The density, the spin and orbital moments and the elements' shares have a Gaussian smearing of 0.1 eV. The PAW data and the cutoff, of 627 eV, are the defaults of the DFT code."]}, "run_times": {"this_property": ["r²SCAN single point (11 atoms, 270 k-points, spin-polarised): 44 s on 8 vCPUs (Intel Xeon).", "NumPy and SciPy, dipolar sum over the spin density: 4 s on 8 vCPUs (Intel Xeon).", "r²SCAN single point with force-theorem magnetic anisotropy, continued from the converged state, 2 runs (11 atoms, 270 k-points, spin-polarised): 7.8 min (2,160-point k-mesh for the non-self-consistent bands) and 20 min (7,290-point k-mesh for the non-self-consistent bands) on 8 vCPUs (Intel Xeon).", "Together these used 3.8 vCPU-hours."]}}